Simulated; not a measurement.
{"formula": "CaMg3Pd4", "space_group": "P4/mmm", "property": "electric field gradients and quadrupole couplings", "method": {"name": "r²SCAN", "program": "our DFT code", "known_error": "In our tests on 74 crystals, 83 quadrupole couplings of various elements lay typically 10% from the measured ones, and within 25% four times in five, though small ones can be far off."}, "notes": ["The gradients are for atoms at rest. Vzz is the tensor's principal value of largest size. A coupling is the size of eQVzz/h, for the isotope's tabulated quadrupole moment Q (Stone, IAEA, INDC(NDS)-0833, 2021). A site's number counts its element's sites in the structure's order.", "The gradient at Pd is what is left of large parts that cancel. In our repeats of gradients over 0.3 × 10²¹ V/m² that passed our other checks, our DFT code's and VASP's sizes differed by over a quarter at 3 of 36 sites of Pd and 12 of 55 of Pt."], "caution": "Some of these results are doubtful; see the notes after them.", "values": {"sites": {"Ca": {"Vzz_1e21_V_per_m2": -0.01}, "Mg1": {"Vzz_1e21_V_per_m2": 0.28, "asymmetry": 0.0, "Vzz_axis": "along c", "isotope": "25Mg", "quadrupole_coupling_size_MHz": 1.34, "highest_NQR_line_MHz": 0.402}, "Mg2": {"Vzz_1e21_V_per_m2": -0.55, "asymmetry": 0.0, "Vzz_axis": "along c", "isotope": "25Mg", "quadrupole_coupling_size_MHz": 2.65, "highest_NQR_line_MHz": 0.796}, "Mg3": {"Vzz_1e21_V_per_m2": -0.09, "asymmetry": 0.0, "Vzz_axis": "along c", "isotope": "25Mg", "quadrupole_coupling_size_MHz": 0.414, "highest_NQR_line_MHz": 0.124}, "Pd": {"Vzz_1e21_V_per_m2": -3.63, "asymmetry": 0.53, "isotope": "105Pd", "quadrupole_coupling_size_MHz": 58.0, "highest_NQR_line_MHz": 16.6}}}, "structure": {"cell": {"a": 4.546, "c": 6.621}, "sites": [["Ca", "1a", 0, 0, 0], ["Mg", "1b", 0, 0, 0.5], ["Mg", "1c", 0.5, 0.5, 0], ["Mg", "1d", 0.5, 0.5, 0.5], ["Pd", "4i", 0, 0.5, 0.269]], "relaxed_in": "r²SCAN", "starting_structure": "a calculated one from the Alexandria database"}, "ground_state": {"method": "r²SCAN", "program": "our DFT code", "energy_above_hull_meV_per_atom": 44, "magnetic_order": "none"}, "notes_on_the_results": {"notes": ["At Ca and Pd, a coarser mesh of k-points may change the gradient by up to a quarter, or by 0.04 × 10²¹ V/m² where it is small.", "At Ca the asymmetry comes out as 0.00, and 43Ca's coupling and highest NQR line as 0.0063 and 0.0014 MHz. Only Vzz is given as a value, and it shows only that the gradient is near zero, since in a metal so small a one may be mostly the k-mesh's noise."]}, "run_times": {"this_property": ["Our DFT code, r²SCAN single point with electric field gradients (8 atoms, 2,916 k-points): 10 s on 16 vCPUs (AMD EPYC).", "Our DFT code, r²SCAN single point with electric field gradients (8 atoms, 1,372 k-points): 20 s on 4 vCPUs (AMD EPYC).", "Together these used 4.0 vCPU-minutes."]}}